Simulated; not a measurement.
{"formula": "Ca5MnP4", "space_group": "Cm", "property": "relaxed structure and formation energy", "method": {"name": "r²SCAN", "program": "dft", "known_error": "On compounds other than oxides and halides in our tests, it missed measured formation enthalpies by 0.06 eV per atom and volumes by 1.6% on average. Its competing phases and elements may have used any of our builds. Put on one zero, their energies agreed within 0.13 meV per atom in nine of ten, but about one magnetic run in fifty ended in another state."}, "notes": ["A learned potential took the relaxation's first steps, and DFT finished it. No distortion of lower symmetry was looked for, except any that an order of spins or orbitals brings, so the crystal may be unstable against one.", "The hull is built from a list of measured and predicted phases of these elements, in the same method. Most of those were relaxed by a learned potential and then loosely by DFT, which in a few left the potential's cell as it was.", "In our tests the cohesive energies of 22 transition metals missed by 0.4 eV per atom on average, and a compound carries its elements' errors in proportion.", "A label such as Ca1 counts that element's sites, in the structure's order.", "Our list of phases has no other structure of this formula, so none was compared.", "Its gap is called direct or indirect in the zone of the magnetic cell, which is twice as large as the crystal's primitive cell and folds its bands.", "r²SCAN can choose the wrong magnetic order, or give one to a crystal that really has none."], "caution": "Some of these results are doubtful; see the notes after them.", "structure": {"cell": {"a": 16.118, "b": 4.218, "c": 7.251, "beta": 92.06}, "sites": [["Ca", "2a", 0, 0, 0], ["Ca", "2a", 0.0786, 0, 0.4904], ["Ca", "2a", 0.2328, 0, 0.8477], ["Ca", "2a", 0.4344, 0, 0.6475], ["Ca", "2a", 0.8263, 0, 0.3218], ["Mn", "2a", 0.6303, 0, 0.1444], ["P", "2a", 0.2041, 0, 0.2357], ["P", "2a", 0.4816, 0, 0.2786], ["P", "2a", 0.5981, 0, 0.8017], ["P", "2a", 0.8468, 0, 0.7522]], "relaxed_in": "r²SCAN", "before_relaxation": {"source": "a calculated one from the Open Quantum Materials Database", "space_group": "Cm", "cell": {"a": 15.952, "b": 4.223, "c": 7.284, "beta": 92.66}, "sites": [["Ca", "2a", 0, 0, 0], ["Ca", "2a", 0.081, 0, 0.4908], ["Ca", "2a", 0.2346, 0, 0.8557], ["Ca", "2a", 0.4351, 0, 0.645], ["Ca", "2a", 0.825, 0, 0.327], ["Mn", "2a", 0.6294, 0, 0.1448], ["P", "2a", 0.2049, 0, 0.2371], ["P", "2a", 0.4841, 0, 0.2787], ["P", "2a", 0.5996, 0, 0.8067], ["P", "2a", 0.8465, 0, 0.7508]]}}, "values": {"formation_energy_eV_per_atom": -1.196, "energy_above_hull_meV_per_atom": 52, "cohesive_energy_eV_per_atom": 3.91, "band_gap_eV": 1.44, "gap_is_direct": false, "least_direct_gap_eV": 1.56, "density_g_per_cm3": 2.56, "volume_Å3_per_atom": 24.63, "magnetic_order": "antiferromagnetic", "kind_of_order_is_decided_in_this_method": true, "net_moment_μB_per_formula_unit": 0.0, "dimensions_of_bonding": 3, "is_polar": true, "nearest_neighbours_Å": {"Mn–P": 2.5, "Ca–P": 2.66}, "neighbours": {"Ca1": "5 P (2 at 2.94, 1 at 3.00 and 2 at 3.03 Å) and 2 Mn at 3.13 Å [1 more P at 3.65 Å]", "Ca2": "5 P (1 at 2.79, 2 at 3.01 and 2 at 3.10 Å) [distorted CaP₅ square pyramid]", "Ca3": "5 P (1 at 2.87, 2 at 2.90 and 2 at 3.04 Å) [CaP₅ square pyramid]", "Ca4": "4 P (2 at 2.66, 1 at 2.81 and 1 at 2.83 Å) [CaP₄ tetrahedron, angles 95 to 116°]", "Ca5": "5 P (2 at 2.94, 1 at 3.13 and 2 at 3.30 Å) [CaP₅ square pyramid]", "Mn": "4 P (2 at 2.50, 1 at 2.52 and 1 at 2.62 Å) and 2 Ca at 3.13 Å [MnP₄ tetrahedron, angles 102 to 115°]", "P1": "2 Mn at 2.50 Å (115° apart) and 4 Ca (1 at 2.79, 1 at 2.87 and 2 at 2.94 Å)", "P2 and P3": "1 Mn at 2.52 to 2.62 Å and 7 Ca at 2.81 to 3.30 Å", "P4": "6 Ca at 2.66 to 3.13 Å"}, "shortest_distances_of_other_pairs_Å": {"Ca–Ca": 3.37}, "lowest_mixture_of_other_formulas": [{"formula": "Ca3P2", "space_group": "C2/m", "share_of_atoms": 0.75, "formation_energy_eV_per_atom": -1.334, "structure_is_from": "OQMD"}, {"formula": "CaMn2P2", "space_group": "P-3m1", "share_of_atoms": 0.25, "formation_energy_eV_per_atom": -0.989, "structure_is_from": "the Materials Project"}], "energy_above_that_mixture_meV_per_atom": 52}, "notes_on_the_results": {"notes": ["Through its 4 to 5 P, each Ca shares edges with 5 to 8 Ca and 0 to 2 Mn, and corners with 8 to 15 Ca (Ca–P–Ca 94 to 173°) and 0 to 4 Mn. Through its 4 P, Mn shares edges with 7 Ca, and corners with 8 Ca and 2 Mn (Mn–P–Mn 115°).", "The formation energy is relative to fcc Ca, antiferromagnetic δ-Mn (lower in r²SCAN than its usual form) and black P (measured enthalpies usually start from red P or else from white P, which lies higher).", "Without a U, the gap in r²SCAN of a compound with moments on an open d shell can be several times too narrow."]}, "run_times": {"relaxation_and_ground_state": ["The learned potential PET-OMat, first guess at the structure, which DFT may not use (10 atoms): 7 s on 4 vCPUs (Intel Xeon).", "r²SCAN single point, 2 runs (10 atoms, spin-polarised): 17 s (48 k-points) and 18 s (80 k-points, light settings) on 4 vCPUs (AMD EPYC).", "r²SCAN single point, 8 runs (spin-polarised): from 6 s (20 atoms, 40 k-points, light settings) to 20 s (20 atoms, 90 k-points) on 16 vCPUs (AMD EPYC), summing to 90 s.", "r²SCAN relaxation, 2 runs (spin-polarised, 5 steps): 14 s (10 atoms, 80 k-points) and 26 s (20 atoms, 24 k-points) on 16 vCPUs (AMD EPYC).", "r²SCAN single point with band energies, 4 runs (20 atoms, 90 k-points, spin-polarised): from 33 s (bands at 15 k-points) to 91 s (bands at 108 k-points) on 16 vCPUs (AMD EPYC), summing to 3.7 min.", "Together these used 97 vCPU-minutes."]}}